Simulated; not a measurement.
{"formula": "AgAu6Ga2", "space_group": "Amm2", "property": "relaxed structure and formation energy", "method": {"name": "r²SCAN", "program": "dft", "known_error": "On alloys and other crystals with few anions or none in our tests, it missed measured formation enthalpies by 0.05 eV per atom and volumes by 1.5% on average. Its competing phases and elements may have used any of our builds. Put on one zero, their energies agreed within 0.13 meV per atom in nine of ten, but about one magnetic run in fifty ended in another state."}, "notes": ["DFT took every step of the relaxation. No distortion of lower symmetry was looked for, except any that an order of spins or orbitals brings, so the crystal may be unstable against one.", "The values with spin–orbit coupling rest on a further run, with no atom moved. All the others leave it out.", "The hull is built from a list of measured and predicted phases of these elements, in the same method. Most of those were relaxed by a learned potential and then loosely by DFT, which in a few left the potential's cell as it was.", "In our tests the cohesive energies of 22 transition metals missed by 0.4 eV per atom on average, and a compound carries its elements' errors in proportion.", "The states at the Fermi level are averaged over about 0.1 eV.", "A label such as Au1 counts that element's sites, in the structure's order.", "The formation energy is relative to fcc Ag, fcc Au and α-Ga.", "Our list of phases has no other structure of this formula, so none was compared."], "values": {"formation_energy_eV_per_atom": -0.045, "energy_above_hull_meV_per_atom": 85, "cohesive_energy_eV_per_atom": 3.28, "band_gap_eV": 0.0, "states_at_fermi_level_per_eV_per_atom": 0.28, "unenhanced_sommerfeld_coefficient_mJ_per_K2_per_mol_of_atoms": 0.67, "density_g_per_cm3": 15.09, "volume_Å3_per_atom": 17.47, "magnetic_order": "none", "formation_energy_with_spin_orbit_eV_per_atom": -0.046, "band_gap_with_spin_orbit_eV": 0.0, "states_at_fermi_level_with_spin_orbit_per_eV_per_atom": 0.28, "dimensions_of_bonding": 3, "is_polar": true, "nearest_neighbours_Å": {"Au–Ga": 2.67, "Ag–Au": 2.76, "Au–Au": 2.84}, "neighbours": {"Ag": "8 Au (2 at 2.76, 4 at 2.81 and 2 at 2.88 Å) and 2 Ag at 2.98 Å", "Au1": "8 Au (2 at 2.85, 4 at 2.93 and 2 at 2.98 Å) and 4 Ga at 2.87 Å", "Au2": "2 Ga at 2.79 Å, 8 Au (2 at 2.85, 4 at 2.94 and 2 at 2.98 Å) and 2 Ag at 2.88 Å [anticuboctahedron]", "Au3": "4 Ga (2 at 2.73 and 2 at 2.97 Å), 1 Ag at 2.76 Å and 6 Au (2 at 2.84, 2 at 2.94 and 2 at 2.98 Å)", "Au4": "2 Ga at 2.67 and 3.04 Å, 2 Ag at 2.81 Å and 7 Au at 2.84 to 2.98 Å", "Ga": "9 Au at 2.67 to 3.04 Å and 2 Ga at 2.98 Å"}, "shortest_distances_of_other_pairs_Å": {"Ag–Ga": 3.97}, "lowest_mixture_of_other_formulas": [{"formula": "Au3Ga2", "space_group": "Pnma", "share_of_atoms": 0.556, "formation_energy_eV_per_atom": -0.187, "structure_is_from": "Alexandria"}, {"formula": "AgAu3", "space_group": "Pm-3m", "share_of_atoms": 0.444, "formation_energy_eV_per_atom": -0.06, "structure_is_from": "the Materials Project"}], "energy_above_that_mixture_meV_per_atom": 85}, "structure": {"cell": {"a": 2.978, "b": 11.921, "c": 8.859}, "sites": [["Ag", "2a", 0, 0, 0], ["Au", "2a", 0, 0, 0.4469], ["Au", "2b", 0.5, 0, 0.7217], ["Au", "4d", 0, 0.1956, 0.8339], ["Au", "4e", 0.5, 0.1219, 0.2135], ["Ga", "4e", 0.5, 0.1928, 0.5435]], "relaxed_in": "r²SCAN", "before_relaxation": {"source": "a calculated one from the Alexandria database", "space_group": "Amm2", "cell": {"a": 3.024, "b": 12.27, "c": 8.762}, "sites": [["Ag", "2a", 0, 0, 0], ["Au", "2a", 0, 0, 0.4393], ["Au", "2b", 0.5, 0, 0.7182], ["Au", "4d", 0, 0.1929, 0.8299], ["Au", "4e", 0.5, 0.1249, 0.2119], ["Ga", "4e", 0.5, 0.1904, 0.5395]]}}, "notes_on_the_results": {"notes": ["No lower state came from starting with parallel spins."]}, "run_times": {"relaxation_and_ground_state": ["The learned potential PET-MAD, first guess at the structure, which DFT may not use (9 atoms): 16 s on 4 vCPUs (AMD EPYC).", "r²SCAN single point, 10 runs (9 atoms): from 20 s (192 k-points, light settings) to 53 s (576 k-points) on 4 vCPUs (Intel Xeon), summing to 6.3 min.", "r²SCAN relaxation, 3 runs (9 atoms, 6 steps): from 10 s (288 k-points) to 87 s (576 k-points) on 16 vCPUs, summing to 1.9 min.", "r²SCAN relaxation (9 atoms, 90 k-points, 5 steps): 38 s on 4 vCPUs (Intel Xeon).", "r²SCAN single point with band energies (9 atoms, 336 k-points, bands at 233 k-points): 12 s on 16 vCPUs (AMD EPYC).", "r²SCAN single point with density of states (9 atoms, 150 k-points, 1,200-point k-mesh for the density of states): 8 s on 16 vCPUs (AMD EPYC).", "r²SCAN+SOC single point with density of states (9 atoms, 150 k-points, 1,200-point k-mesh for the density of states): 26 s on 16 vCPUs (AMD EPYC).", "Together these used 72 vCPU-minutes."]}}